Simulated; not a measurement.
{"step": "SiH3CH3* → CH3* + SiH3*", "covered_by": "acac*, 5 in the cell, or 3.4 a nm²", "abbreviations": {"acac": "acetylacetonate, C5H7O2"}, "face": "CoSi₂(111)", "about": "Part of a network of reactions for the thermal atomic layer deposition of CoSi2 on itself. The slab was cut from the crystal at rev-vdW-DF2's lattice (a = 5.349 Å), and is 10.7 Å thick, with its lowest 50% of atoms held and Si outermost. In rev-vdW-DF2 it had the lowest surface energy of 18 endings of 9 low-index faces that aren't polar, each in its smallest cell, at chemical potentials midway between those of the film's equilibria with its two neighbouring solids. In rev-vdW-DF2's tests of this slab with Cl, CO and an adatom, a finer k-mesh than the energies' moved an energy of adsorption by up to 0.02 eV (1.6%), a wider cell (where the site was the same) by 0.01 eV (1.2%), and more held layers by 0.09 eV (7.5%), where the percentages are of those energies' mean size.", "method": "Plane-wave PAW DFT in our DFT code. rev-vdW-DF2 made the structures and vibrations, from starts that learned potentials proposed, and r²SCAN+rVV10, optB88-vdW and RPBE are single points on those structures. optB88-vdW is close kin to rev-vdW-DF2, so their agreement shows little. RPBE has no dispersion, so it binds large fragments too weakly, to the slab and to each other. A star marks what is adsorbed. Energies are electronic, with no zero-point energy unless they say so. PET-MAD ran with D3 dispersion. The slab is Co48Si96, with its lowest 72 atoms held, in a cell of 1.49 nm² by 30 Å, with a dipole correction. Its k-mesh is 2×2 shifted for structures and 3×3 shifted for energies, which are extrapolated from a Gaussian smearing of 0.2 eV. Each energy had a search for lower electronic states. rev-vdW-DF2's also tested for a magnet, and the other methods have spin only where it found one. In a bond or a structure the slab's atoms are marked (s) and the layer's (l), and z is from the slab's highest atom under the layer alone. Atoms count as bonded within 1.22 times the sum of their covalent radii plus 0.1 Å, and hollows of different stacking aren't told apart. Wavenumbers are with the slab held still, so by the reduced mass the stretch of a bond to one of its atoms is too low, by up to about half where that atom is much the lighter. The layer is held still too, so the stretch of a heavy atom's bond to one of its light atoms can be several times too low. The layer's copies are spectators, and whatever the equation names is added to them. Every structure has that same count, which stay whole on the slab but are arranged anew, and its energy is taken against the layer alone, as its own search arranged it, which needn't be the lowest way. What is added can squeeze the spectators into the rest of a small cell, which can cost more than on a wide face at this coverage. Only a metal atom that is added, bare or in a complex, may bond to spectators, and not if one of its ligands is their like. Any other bond to one counts as another species, and so as another step. Whether such a layer would form, or last at a process's temperature, isn't tested here. Each reactant and product is at its lowest found, in a cell of its own with the whole layer. But SiH3CH3* was sought by landing the free molecule, so a lower form may lie behind a barrier. A path may pass through such a form, and the values still count from the given one.", "the_layer_alone_in_rev-vdW-DF2": {"copies_by_their_bonds": {"O to 1 Si (×2)": 5}}, "search": "The learned potential PET-MAD began 18 scans and 40 guesses with the bonds half made, tried tops in 112 further arrangements of the spectators, and refined the lowest. DFT tried 3 of its lowest paths, and a lower one may exist. Moves between sites, of the spectators too, are taken to be faster than the step.", "known_errors": ["Against 15 barriers of small molecules on Ru, Rh, Ir and NiAl, derived from measurements (three are those of functionals that match molecular beams, one of them RPBE), the mean absolute error was 0.41 eV (46% of the mean size) in rev-vdW-DF2, 0.50 (55%) in r²SCAN+rVV10, 0.35 (39%) in optB88-vdW and 0.16 (18%) in RPBE. On average rev-vdW-DF2 put the 7 from the gas 0.56 eV (77%) too low, the 5 splittings on the surface 0.29 eV (31%) too low and the 3 recombinations 0.28 eV (22%) too high. In rev-vdW-DF2, 29 differences between them of over 0.2 eV (0.87 on average) were 58% off, and 86% had the right sign. So rev-vdW-DF2 missed our pass mark (0.2 eV and 25%, with differences under 50% off and 85% right in sign). RPBE met it. Trends between faces are barely tested. No measured case had a halogen, a precursor or a large ligand, or was on Mo or a silicide.", "That check is of clean faces. Among spectators only two values were checked, water's binding among O on Ru and CO's barrier to burning among O on Rh (with 0.44 of a layer, against the measured 0.5), and the mean absolute error was 0.18 eV (20% of the mean size) in rev-vdW-DF2, 0.33 (37%) in r²SCAN+rVV10, 0.18 (21%) in optB88-vdW and 0.27 (30%) in RPBE. These are too few for a pass.", "A lower arrangement may exist. A fragment that is no step's reactant has seldom had such a start.", "Of 161 random states and tops on covered faces, a search twice as long from another seed found one lower by over 0.1 eV for 29 (18%), by 1.12 eV at most, and only a higher one for 25. It found one for 1 of the 2 that had none.", "In 14 random cases with no spin in the narrower cells, VASP's r²SCAN+rVV10 gave the saddles' heights over their two ends within 0.008 eV of this program's on average (1.0% of their mean size), and 0.04 eV at worst."], "outcome": "The top is a saddle that was converged on DFT's forces, with a negative curvature along its mode. DFT relaxations from its two sides gave the structures before and after it. Those could stop at 0.05 eV/Å, so either may be a shelf and no true minimum.", "top_above_the_reactants_eV": {"covered": {"rev-vdW-DF2": 1.69, "r²SCAN+rVV10": 1.7, "optB88-vdW": 1.69, "RPBE": 2.42, "range": "0.73 eV, 39% of their mean size (0.01 eV without RPBE)"}, "clean": {"rev-vdW-DF2": 1.71, "r²SCAN+rVV10": 1.65, "optB88-vdW": 1.8, "RPBE": 1.96}}, "top_above_the_free_molecule_eV": {"covered": {"r²SCAN+rVV10": 0.73, "optB88-vdW": 1.95, "RPBE": 2.64, "signs": "agree"}, "clean": {"rev-vdW-DF2": 1.43, "r²SCAN+rVV10": 1.37, "optB88-vdW": 1.46, "RPBE": 2.1}}, "top_above_the_products_eV": {"covered": {"rev-vdW-DF2": 2.06, "r²SCAN+rVV10": 3.21, "optB88-vdW": 1.44, "RPBE": 1.65, "range": "1.77 eV, 85% of their mean size (1.77 eV without RPBE)"}, "clean": {"rev-vdW-DF2": 2.44, "r²SCAN+rVV10": 2.64, "optB88-vdW": 2.41, "RPBE": 2.41}}, "reaction_energy_eV": {"covered": {"r²SCAN+rVV10": -1.51, "optB88-vdW": 0.25, "RPBE": 0.77, "signs": "differ"}, "clean": {"rev-vdW-DF2": -0.74, "r²SCAN+rVV10": -0.99, "optB88-vdW": -0.61, "RPBE": -0.44}}, "rates": {"about": "By transition-state theory, at kT/h over the highest in free energy of the top and the two sides, with no tunnelling, diffusion or count of equivalent paths. Where two fragments meet, a constant is per site, and is to be multiplied by both coverages. The adsorbate's atoms vibrate harmonically on a rigid slab, with imaginary modes and those under 50 cm⁻¹ raised to that, which understates the entropy of what is loosely bound. They leave out the layer's own vibrations and the entropy of its arrangements.", "°C": [200, 300, 400], "forward": {"rev-vdW-DF2_zero_point_change_to_the_top_eV": -0.08, "rev-vdW-DF2_prefactor_over_the_top_at_300_°C_per_s": "4.2e+11", "log10_rate_constant_per_s": {"rev-vdW-DF2": [-5.6, -2.5, -0.4], "r²SCAN+rVV10": [-5.7, -2.6, -0.5], "optB88-vdW": [-5.6, -2.5, -0.4], "RPBE": [-13.3, -8.9, -5.8], "range": [7.7, 6.4, 5.4], "range_without_RPBE": [0.1, 0.1, 0.1]}}, "backward": {"rev-vdW-DF2_zero_point_change_to_the_top_eV": -0.06, "rev-vdW-DF2_prefactor_over_the_top_at_300_°C_per_s": "8.7e+13", "log10_rate_constant_per_s": {"rev-vdW-DF2": [-7.4, -3.6, -0.9], "r²SCAN+rVV10": [-19.7, -13.7, -9.5], "optB88-vdW": [-0.8, 1.8, 3.7], "RPBE": [-3.1, 0.0, 2.1], "range": [18.9, 15.5, 13.2], "range_without_RPBE": [18.9, 15.5, 13.2]}}, "from_the_gas": {"about": "Of an ideal gas that is trapped at every collision, and then either leaves or takes this step, on 15 sites a nm². It assumes a free way to where the path begins, which may be a ready hole in the layer, so the real chance may be orders of magnitude lower.", "collisions_per_site_and_s_at_10_Pa": [12000.0, 11000.0, 10000.0], "log10_chance_per_collision_if_the_way_in_is_free": {"rev-vdW-DF2": [-20.1, -17.0, -14.8], "r²SCAN+rVV10": [-10.9, -9.4, -8.3], "optB88-vdW": [-23.9, -20.1, -17.5], "RPBE": [-31.3, -26.2, -22.7], "range": [20.4, 16.8, 14.4], "range_without_RPBE": [13.0, 10.7, 9.2]}}}, "in_rev-vdW-DF2": {"apart": {"SiH3CH3*": "it lies clear of the slab", "CH3*": "C to 1 Si", "SiH3*": "Si to 1 Co and 1 Si; H to 1 Co"}, "along_the_path": {"before": {"eV_against_the_top_on_the_structures_mesh": -1.6, "parting_C1–Si5_Å": 1.88, "bonded": "it lies clear of the slab"}, "top": {"eV_against_the_top_on_the_structures_mesh": 0.0, "parting_C1–Si5_Å": 2.54, "bonded": "C to 1 Si"}, "after": {"eV_against_the_top_on_the_structures_mesh": -0.97, "parting_C1–Si5_Å": 3.84, "bonded": "C to 1 Si"}}, "at_the_top": {"bonds_to_the_slab_Å": {"C1–Si(s)": [2.24]}, "own_bonds_Å": {"C1–H2": 1.09, "C1–H3": 1.09, "C1–H4": 1.09, "Si5–H6": 1.5, "Si5–H7": 1.51, "Si5–H8": 1.51}, "bader_charge_e": -0.32, "bader_charges_e": {"C1": -0.41, "H2": 0.07, "H3": 0.07, "H4": 0.06, "Si5": 1.91, "H6": -0.67, "H7": -0.67, "H8": -0.67}, "work_function_eV": {"the_layer_alone": 2.62, "with_it": 2.84}, "wavenumbers_cm-1": "572i 89 111 117 176 202 222 251 294 329 714 765 889 905 910 930 1316 1337 2025 2080 2094 2992 3165 3183", "to_the_nearest_spectators_Å": ["H2–O(l) 2.59", "Si5–H(l) 2.64", "Si5–H(l) 2.71"], "structure_Å": "C1 0.00 0.00 2.06; H2 0.76 0.78 2.10; H3 0.31 -1.05 2.11; H4 -1.05 0.25 2.22; Si5 0.12 0.21 4.59; H6 1.30 1.12 4.79; H7 -1.04 0.95 5.20; H8 0.36 -0.96 5.52; Si(s) -0.22 0.09 -0.16; O(l) 2.79 2.28 1.54; H(l) -1.99 -1.31 4.11; H(l) 2.53 -0.40 3.51"}}, "notes": ["Some of the clean face's values are from a cell of another width.", "In optB88-vdW, RPBE the reactant lies above the free molecule at this structure, so barriers and rates from that state mean little there."], "doubts": ["Some of these results are doubtful; see the notes after them."], "notes_on_the_results": {"doubts": ["SiH3CH3*, with the layer, moves an atom of the slab by about 0.92 Å, so it doesn't simply lie on the face as that was cut.", "CH3*, with the layer, moves an atom of the slab by about 0.98 Å, so it doesn't simply lie on the face as that was cut.", "SiH3*, with the layer, moves an atom of the slab by about 0.96 Å, so it doesn't simply lie on the face as that was cut.", "The top, with the layer, moves an atom of the slab by about 0.93 Å, so it doesn't simply lie on the face as that was cut.", "Past the top one product has yet to bond to the surface. DFT didn't follow the rest of the way, so the barrier may be too low."]}, "run_times": ["a search for a fragment's layers with the learned potential PET-MAD (270 atoms): 12,859 s on 16 vCPUs (AMD EPYC).", "anneals by molecular dynamics, and relaxations with a learned potential, and not DFT (214 atoms): 112 s on one shared H100.", "relaxations with a learned potential, and not DFT (214 atoms): 5 s on one shared H100.", "rev-vdW-DF2 relaxation of a slab in our DFT code, 5 runs (214 atoms): 416 to 832 s each on 16 vCPUs (AMD EPYC).", "rev-vdW-DF2 single point on a slab in our DFT code, with a search for lower electronic states, 3 runs (214 to 222 atoms): 415 to 589 s each on 32 vCPUs (AMD EPYC).", "a search for a fragment's poses with the learned potential PET-MAD (152 atoms): 346 s on 16 vCPUs (Intel Xeon).", "a search for a step's saddles with the learned potential PET-MAD, 2 runs (152 to 222 atoms): 3,163 to 7,513 s each on 16 vCPUs (AMD EPYC, Intel Xeon).", "a search for a fragment's poses among spectators with the learned potential PET-MAD (222 atoms): 1,704 s on 16 vCPUs (AMD EPYC).", "rev-vdW-DF2 search for a saddle and its ends in our DFT code, with the learned potential PET-MAD choosing the steps (222 atoms): 5,372 s on 16 vCPUs (Intel Xeon).", "r²SCAN+rVV10 single point on a slab in our DFT code, with a search for lower electronic states, 2 runs (214 to 222 atoms): 210 to 353 s each on 32 vCPUs (AMD EPYC, Intel Xeon).", "optB88-vdW single point on a slab in our DFT code, with a search for lower electronic states, 2 runs (214 to 222 atoms): 65 to 190 s each on 32 vCPUs (AMD EPYC, Intel Xeon).", "RPBE single point on a slab in our DFT code, with a search for lower electronic states, 2 runs (214 to 222 atoms): 47 to 63 s each on 32 vCPUs (AMD EPYC).", "rev-vdW-DF2 single point on a slab in our DFT code, with a search for lower electronic states (214 atoms): 122 s on 16 vCPUs (Intel Xeon).", "rev-vdW-DF2 force constants of an adsorbate by finite differences in our DFT code, 2 runs (222 atoms): 988 to 1,860 s each on 16 vCPUs (Intel Xeon)."]}